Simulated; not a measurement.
{"formula": "Hf2ZrCoIr2Al3", "space_group": "Amm2", "property": "electric field gradients and quadrupole couplings", "method": {"name": "r²SCAN", "program": "dft", "known_error": "These runs use the DFT code's usual PAW data, as the ground state did."}, "notes": ["The gradients are for atoms at rest. Vzz is the tensor's principal value of largest size. A coupling is the size of eQVzz/h, for the isotope's tabulated quadrupole moment Q (Stone, IAEA, INDC(NDS)-0833, 2021). A site's number counts its element's sites in the structure's order.", "Spin–orbit coupling is left out, which can move the gradients at and beside Hf and Ir. In our tests it moved some heavy elements' by next to nothing, and Bi's in Bi₂Se₃ by over half.", "The gradients are those of the magnetic state, whose order, uneven filling of the orbitals or slight distortion can give a site a gradient or an asymmetry that the structure's symmetry forbids. Where it makes a site's atoms differ, the largest is given. An NQR line leaves out the hyperfine field of that order, which would split it.", "The remaining notes are on the crystal's structure and ground state.", "r²SCAN puts the magnetic metals Cr, Fe and Co too low in energy beside many of their compounds, so one that has been made can seem unstable, most of all where that element is among its competing phases.", "r²SCAN can give a metal moments that are too large, or that the real one lacks, and can choose the wrong order."], "caution": "Some of these results are doubtful; see the notes after them.", "structure": {"cell": {"a": 3.285, "b": 12.552, "c": 7.215}, "sites": [["Hf", "4d", 0, 0.1975, 0], ["Zr", "2a", 0, 0, 0.406], ["Co", "2a", 0, 0, 0.8021], ["Ir", "4e", 0.5, 0.1679, 0.3017], ["Al", "2b", 0.5, 0, 0.0566], ["Al", "4e", 0.5, 0.1282, 0.6756]], "relaxed_in": "r²SCAN", "starting_structure": "a calculated one from the Open Quantum Materials Database"}, "values": {"sites": {"Hf": {"Vzz_1e21_V_per_m2": 15.4, "asymmetry": 0.02, "isotope": "177Hf", "quadrupole_coupling_size_MHz": 1256, "highest_NQR_line_MHz": 269}, "Zr": {"Vzz_1e21_V_per_m2": 5.69, "asymmetry": 0.11, "isotope": "91Zr", "quadrupole_coupling_size_MHz": 24.2, "highest_NQR_line_MHz": 7.25}, "Co": {"Vzz_1e21_V_per_m2": 11.2, "asymmetry": 0.06, "isotope": "59Co", "quadrupole_coupling_size_MHz": 114, "highest_NQR_line_MHz": 24.4}, "Ir": {"Vzz_1e21_V_per_m2": 43.0, "asymmetry": 0.04, "Vzz_axis": "along a", "isotope": "191Ir", "quadrupole_coupling_size_MHz": 848, "highest_NQR_line_MHz": 424}, "Al1": {"Vzz_1e21_V_per_m2": 0.97, "asymmetry": 0.04, "isotope": "27Al", "quadrupole_coupling_size_MHz": 3.43, "highest_NQR_line_MHz": 1.03}, "Al2": {"Vzz_1e21_V_per_m2": 1.07, "asymmetry": 0.25, "isotope": "27Al", "quadrupole_coupling_size_MHz": 3.8, "highest_NQR_line_MHz": 1.13}}}, "ground_state": {"method": "r²SCAN", "program": "dft", "energy_above_hull_meV_per_atom": 37, "magnetic_order": "ferromagnetic"}, "notes_on_the_results": {"notes": ["By Löwdin's projections in the DFT code, Ir's d orbitals hold 7.99 electrons, and dxy + dx²−y² − (dxz + dyz)/2 − dz² is +0.06, with z along the axis of Vzz. These counts move charge from anions to cations, so they compare only between sites with like neighbours, and to about 0.03 electron. A positive imbalance makes Vzz more positive, but uneven p orbitals, which aren't counted, often outweigh it.", "The gradient at Ir is less sure than the known error says.", "At Hf, Zr, Co, Al1 and Al2, a coarser mesh of k-points may change the gradient by up to a quarter, or by 0.04 × 10²¹ V/m² where it is small."]}, "run_times": {"this_property": ["r²SCAN single point with electric field gradients (9 atoms, 2,688 k-points, spin-polarised): 2.6 min on 16 vCPUs (Intel Xeon).", "r²SCAN single point with electric field gradients on a coarser k-mesh as a check (9 atoms, 1,344 k-points, spin-polarised): 2.6 min on 16 vCPUs (Intel Xeon).", "r²SCAN single point (9 atoms, 600 k-points, spin-polarised): 47 s on 16 vCPUs (AMD EPYC).", "Together these used 95 vCPU-minutes."]}}